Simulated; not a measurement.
{"formula": "Ni3Cu2", "space_group": "R-3m", "property": "magnetocrystalline anisotropy and orbital moments", "method": {"name": "r²SCAN with spin–orbit coupling, in the projected form, by second variation, summed by tetrahedra", "program": "dft", "known_error": "On 20 ferromagnetic metals in our tests, given their measured structures and orders, it had the measured easy direction for 16 and the anisotropy constant within a factor of two for 10, but another order can reverse its sign. r²SCAN has no unique form for spins that can tilt. On 60 random magnets with small cells, in the DFT code but with smearing, older PAW data and coarser k-meshes, the spin–orbit part in its multicollinear form, which we trust less, differed from the projected form's by a median of 21%, and had the other sign for 6. In the projected form, second variation came within 10% of self-consistent runs for 56 of the 58 of those that had both."}, "notes": ["These values belong to the calculated collinear order, which may well not be the real one, and another order would have others.", "The anisotropy is for 0 K, and includes the dipolar energy. We haven't tested the orbital moments against measurements.", "An element's sites are numbered as they come in the structure.", "The remaining notes are on the crystal's structure and ground state.", "r²SCAN can give a metal moments that are too large, or that the real one lacks, and can choose the wrong order."], "caution": "The crystal's structure or ground state is in some doubt; see the notes after the results.", "values": {"anisotropy_constant_MJ_per_m3": -0.47, "anisotropy_energy_meV_per_magnetic_atom": -0.053, "easy_plane_at_right_angles_to": "c", "direction_is_clear_of_the_k_point_error": true, "field_that_turns_it_out_of_the_plane_T": 3.6, "spin_magnetisation_T": 0.33, "orbital_moments_μB": {"spins along c": {"Ni1": 0.041, "Ni2": 0.052}, "spins along a": {"Ni1": 0.034, "Ni2": 0.052}}}, "structure": {"cell": {"a": 2.477, "c": 30.571}, "sites": [["Ni", "3a", 0, 0, 0], ["Ni", "6c", 0, 0, 0.199], ["Cu", "6c", 0, 0, 0.4002]], "relaxed_in": "r²SCAN", "starting_structure": "a calculated one from the Alexandria database"}, "ground_state": {"method": "r²SCAN", "program": "dft", "energy_above_hull_meV_per_atom": 39, "magnetic_order": "ferromagnetic", "kind_of_order_is_decided_in_this_method": false}, "notes_on_the_results": {"notes": ["Spin–orbit coupling is added to the collinear state by second variation. In r²SCAN the spin moments within atomic spheres are Ni1 0.38, Ni2 0.68 μB.", "The spins lie in the plane at right angles to c. Along c they cost 0.053 meV per magnetic atom more, so K = −0.47 MJ/m³, to within about 0.04 from the k-points and how they are summed.", "In meV per magnetic atom, the energy along a less that along c is made of −0.052 from spin–orbit coupling in second variation with smearing, +0.003 from removing the smearing and −0.004 from the dipolar fields between the atoms (without a sample's shape). Half the change in each element's spin–orbit energy is Ni −0.062, Cu +0.009. That splits what two elements cause together equally between them, and would add up to the first part if second order were exact.", "Orbital moments are means over a site's atoms, projected on orthogonalised (Löwdin) atomic orbitals, in second variation, and positive where parallel to the atom's spin.", "As a magnet it has no easy axis, and so no magnetic hardness.", "The dipolar part is summed over the spin density of the run without spin–orbit coupling. It leaves out each atom's field on itself, taking an atom to be all the points that lie nearest to it.", "In its projected form, r²SCAN sees the spin density only along the direction that is being tested, so a tilt of the spins away from that direction has no exchange field.", "The finest k-mesh has 18,225 points. The directions' energies are summed on it by tetrahedra, which have no smearing but converge more slowly with the k-mesh. The density, the spin and orbital moments and the elements' shares have a Gaussian smearing of 0.1 eV. The PAW data and the cutoff, of 528 eV, are the defaults of the DFT code.", "The remaining notes are on the crystal's structure and ground state.", "Another structure of this formula, one from Alexandria in space group R-3m too but with its atoms arranged differently, lies 19 meV per atom below the crystal.", "The magnetic order is undecided, since the lowest states are too close to rank with confidence."]}, "run_times": {"this_property": ["r²SCAN single point (5 atoms, 675 k-points, spin-polarised): 13 s on 4 vCPUs (Intel Xeon).", "NumPy and SciPy, dipolar sum over the spin density: 2 s on 4 vCPUs (Intel Xeon).", "r²SCAN single point with force-theorem magnetic anisotropy, continued from the converged state, 2 runs (5 atoms, 675 k-points, spin-polarised): 81 s (5,400-point k-mesh for the non-self-consistent bands) and 3.7 min (18,225-point k-mesh for the non-self-consistent bands) on 4 vCPUs (Intel Xeon).", "Together these used 21 vCPU-minutes."]}}